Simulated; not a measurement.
{"formula": "SbBO3", "space_group": "Cc", "property": "band gap under pressure", "method": {"name": "r²SCAN+rVV10, from cells of slightly less and more volume with the shape and atoms relaxed, at 0 K", "program": "dft", "known_error": "In our tests of r²SCAN on nine mostly stiff crystals without moments, the gap's dE/d ln V was on average 1.0 eV from the measured one and its dE/dP 7 meV per GPa, though a soft crystal's error per GPa can be many times that."}, "notes": ["Its molecules, chains or layers are only weakly bound to one another, so the modulus, and any slope per GPa, is rough.", "The slopes leave out spin–orbit coupling, which can change them.", "The remaining notes are on the crystal's structure and ground state.", "The gap in r²SCAN+rVV10 is typically 20 to 30% too narrow, by our tests."], "caution": "Some of these results are doubtful; see the notes after them.", "structure": {"cell": {"a": 4.904, "b": 8.783, "c": 6.389, "beta": 96.12}, "sites": [["Sb", "4a", 0, 0.1587, 0], ["B", "4a", 0.0065, 0.473, 0.8324], ["O", "4a", 0.0665, 0.3219, 0.7949], ["O", "4a", 0.1972, 0.4188, 0.2935], ["O", "4a", 0.2555, 0.0073, 0.894]], "relaxed_in": "r²SCAN+rVV10", "starting_structure": "a calculated one from the Alexandria database"}, "values": {"gap_slope_with_pressure_meV_per_GPa": -0.7, "gap_slope_with_log_volume_eV": 0.02, "least_direct_gap_slope_with_log_volume_eV": -0.49, "hydrostatic_bulk_modulus_GPa": 25.9}, "ground_state": {"method": "r²SCAN+rVV10", "program": "dft", "energy_above_hull_meV_per_atom": 93, "band_gap_eV": 3.93, "band_gap_with_spin_orbit_eV": 3.83, "magnetic_order": "none"}, "notes_on_the_results": {"notes": ["With 2% less and more volume (steps of 0.02 in ln V), and the shape and atoms relaxed, the pressure changes by +0.56 and −0.48 GPa, which is a bulk modulus of 25.9 GPa. Each 1% of volume changes a by 0.10%, b by −0.01% and c by 0.90%, and the angles too.", "The r²SCAN+rVV10 gap changes by +3 meV when squeezed and by +3 meV when stretched, so dE/d ln V is 0.02 eV and dE/dP is −0.7 meV per GPa. The two sides differ, so that slope is rough.", "The least direct gap changes by +11 meV when squeezed and by −9 meV when stretched, so its dE/d ln V is −0.49 eV and its dE/dP is 18.9 meV per GPa.", "A slope of under 1 eV in the volume is within the method's error, so even its sign is unsure.", "The remaining notes are on the crystal's structure and ground state.", "Another structure of this formula, one built by analogy with a form of BiBO₃, in space group P2_1/c, lies 59 meV per atom below the crystal."]}, "run_times": {"this_property": ["r²SCAN+rVV10 relaxation in a fixed cell, 7 runs (10 atoms, 320 k-points): from 9 s (1 step) to 23 s (6 steps) on 16 vCPUs (AMD EPYC), summing to 1.9 min.", "r²SCAN+rVV10 single point with band energies, 3 runs (10 atoms, 75 k-points): from 11 s (bands at 66 k-points) to 14 s (bands at 73 k-points) on 4 vCPUs (AMD EPYC), summing to 38 s.", "Together these used 33 vCPU-minutes."]}}